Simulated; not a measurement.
{"material": "amorphous Ga₀.₇Y₀.₃O₁.₅ on 4H-SiC", "family": "amorphous insulators on GaN and silicon carbide", "design": {"channel": "4H-SiC", "host": "Ga", "guest": "Y", "share": 0.3, "nitrogen": 0}, "what": "one periodic stack of amorphous Ga₀.₇Y₀.₃O₁.₅ and 4H-SiC(0001), with two interfaces", "formula": "Ga31Y13C120H24O78Si120", "method": "Quenched from the melt with the learned potential PET-MAD, and partly relaxed in r²SCAN with the channel's inner planes held. The barriers use this stack's line-up, HSE06 edges for the channel, and dielectric-dependent PBE0 edges for the vibrating glass. The channel is two mirrored halves, whose backs are capped with hydrogen and face each other across a gap.", "check_against_measurements": {"summary": "Barriers for holes were compared with 18 photoemission values from three groups, mostly of simple oxides on GaN. A change of insulator within one group's values was 0.63 eV off, against 1.03 eV for predicting no change, but among the metal oxides alone it was hardly better than predicting no change. Barriers for electrons failed the same check (1.6 eV off, no better than no change), and oxynitrides, the interface's own dipole and the other properties are unchecked.", "properties": {"barrier for holes": {"bar": "missed, with an error in a change of 0.63 eV, where 0.5 was allowed and predicting no change gives 1.03", "least_change_taken_as_resolved": "0.65 eV"}}, "failed": {"barrier for electrons": "an error in a change of 1.63 eV, against a bar of 0.50 and 1.60 for predicting no change"}}, "known_limit": "Against 12 measured cases on GaN and SiC, ten of this method's conduction edges were within about 0.8 eV, as often high as low. MgO's was about 3 eV too low, and that of an oxide of Al and Ti 1.5 eV too high. So a change in the barrier for electrons between insulators was no better than predicting none.", "caveats": ["By our own rule, a cell is partly crystallised if its cations' strongest Bragg peak is over half a perfect crystal's. Glassy ones have 0.15 to 0.4 of it, and some lie between.", "The hybrid's gaps of these glasses can miss those of real films by about 2 eV either way. Silica's is 9.9 eV against a measured 8.9 (Afanas'ev and Stesmans, 2000), and MgO's barriers on GaN are 2.3 eV for holes and 0.1 for electrons, against a measured 1.2 and 2.8 (Supardan and colleagues, 2019)."], "quench_ps": 14.1, "partly_crystallised": false, "strongest_bragg_peak_of_the_cations": 0.299, "barriers_ev": {"electrons": -0.443, "holes": 2.516}, "r2scan_gap_at_one_k_point_ev": 1.988, "largest_force_left_ev_angstrom": 0.167, "structure_from_learned_potential": {"lattice_angstrom": [[9.228, 5.328, 0.0], [-9.228, 5.328, 0.0], [0.0, 0.0, 45.5]], "sites_fractional": [["Si", 0.9981, 0.5018, 0.6045], ["Si", 0.1662, 0.8327, 0.6035], ["Si", 0.9995, 0.003, 0.6011], ["Si", 0.1699, 0.3333, 0.6008], ["Si", 0.3327, 0.6667, 0.6035], ["Si", 0.3268, 0.161, 0.6034], ["Si", 0.4998, 0.5035, 0.6016], ["Si", 0.6681, 0.8352, 0.6025], ["Si", 0.5031, 0.0036, 0.6033], ["Si", 0.6624, 0.3322, 0.6022], ["Si", 0.8328, 0.6679, 0.6024], ["Si", 0.8358, 0.1696, 0.5997], ["C", 0.1653, 0.6656, 0.5896], ["C", 0.3345, 0.9994, 0.5893], ["C", 0.1664, 0.1653, 0.5875], ["C", 0.3349, 0.5033, 0.5879], ["C", 0.5002, 0.8349, 0.5897], ["C", 0.4956, 0.332, 0.5894], ["C", 0.6677, 0.6689, 0.5884], ["C", 0.8325, 0.0009, 0.5878], ["C", 0.667, 0.1688, 0.5882], ["C", 0.8315, 0.5, 0.5895], ["C", 0.9993, 0.8341, 0.5889], ["C", 0.0021, 0.3377, 0.5886], ["Si", 0.1663, 0.6662, 0.5477], ["Si", 0.3335, 0.9997, 0.5476], ["Si", 0.1669, 0.1662, 0.5466], ["Si", 0.3337, 0.501, 0.5468], ["Si", 0.4996, 0.8335, 0.5476], ["Si", 0.4988, 0.3327, 0.5473], ["Si", 0.6669, 0.6672, 0.5469], ["Si", 0.833, 0.9998, 0.5465], ["Si", 0.6662, 0.1669, 0.5467], ["Si", 0.8333, 0.5, 0.5474], ["Si", 1.0, 0.8333, 0.5472], ["Si", 0.0006, 0.335, 0.547], ["C", 0.1667, 0.5, 0.5332], ["C", 0.3333, 0.8333, 0.5332], ["C", 0.1667, 1.0, 0.5332], ["C", 0.3333, 0.3333, 0.5332], ["C", 0.5, 0.6667, 0.5332], ["C", 0.5, 0.1667, 0.5332], ["C", 0.6667, 0.5, 0.5332], ["C", 0.8333, 0.8333, 0.5332], ["C", 0.6667, 1.0, 0.5332], ["C", 0.8333, 0.3333, 0.5332], ["C", 0.0, 0.6667, 0.5332], ["C", 0.0, 0.1667, 0.5332], ["Si", 0.1667, 0.5, 0.4916], ["Si", 0.3333, 0.8333, 0.4916], ["Si", 0.1667, 1.0, 0.4916], ["Si", 0.3333, 0.3333, 0.4916], ["Si", 0.5, 0.6667, 0.4916], ["Si", 0.5, 0.1667, 0.4916], ["Si", 0.6667, 0.5, 0.4916], ["Si", 0.8333, 0.8333, 0.4916], ["Si", 0.6667, 1.0, 0.4916], ["Si", 0.8333, 0.3333, 0.4916], ["Si", 0.0, 0.6667, 0.4916], ["Si", 0.0, 0.1667, 0.4916], ["C", 0.1667, 0.6667, 0.4778], ["C", 0.3333, 0.0, 0.4778], ["C", 0.1667, 0.1667, 0.4778], ["C", 0.3333, 0.5, 0.4778], ["C", 0.5, 0.8333, 0.4778], ["C", 0.5, 0.3333, 0.4778], ["C", 0.6667, 0.6667, 0.4778], ["C", 0.8333, 0.0, 0.4778], ["C", 0.6667, 0.1667, 0.4778], ["C", 0.8333, 0.5, 0.4778], ["C", 0.0, 0.8333, 0.4778], ["C", 0.0, 0.3333, 0.4778], ["Si", 0.1667, 0.6667, 0.4363], ["Si", 0.3333, 0.0, 0.4363], ["Si", 0.1667, 0.1667, 0.4363], ["Si", 0.3333, 0.5, 0.4363], ["Si", 0.5, 0.8333, 0.4363], ["Si", 0.5, 0.3333, 0.4363], ["Si", 0.6667, 0.6667, 0.4363], ["Si", 0.8333, 0.0, 0.4363], ["Si", 0.6667, 0.1667, 0.4363], ["Si", 0.8333, 0.5, 0.4363], ["Si", 0.0, 0.8333, 0.4363], ["Si", 0.0, 0.3333, 0.4363], ["C", 1.0, 0.5, 0.4226], ["C", 0.1667, 0.8333, 0.4226], ["C", 0.0, 0.0, 0.4226], ["C", 0.1667, 0.3333, 0.4226], ["C", 0.3333, 0.6667, 0.4226], ["C", 0.3333, 0.1667, 0.4226], ["C", 0.5, 0.5, 0.4226], ["C", 0.6667, 0.8333, 0.4226], ["C", 0.5, 1.0, 0.4226], ["C", 0.6667, 0.3333, 0.4226], ["C", 0.8333, 0.6667, 0.4226], ["C", 0.8333, 0.1667, 0.4226], ["Si", 1.0, 0.5, 0.3809], ["Si", 0.1667, 0.8333, 0.3809], ["Si", 0.0, 0.0, 0.3809], ["Si", 0.1667, 0.3333, 0.3809], ["Si", 0.3333, 0.6667, 0.3809], ["Si", 0.3333, 0.1667, 0.3809], ["Si", 0.5, 0.5, 0.3809], ["Si", 0.6667, 0.8333, 0.3809], ["Si", 0.5, 1.0, 0.3809], ["Si", 0.6667, 0.3333, 0.3809], ["Si", 0.8333, 0.6667, 0.3809], ["Si", 0.8333, 0.1667, 0.3809], ["C", 0.1667, 0.6667, 0.3671], ["C", 0.3333, 0.0, 0.3671], ["C", 0.1667, 0.1667, 0.3671], ["C", 0.3333, 0.5, 0.3671], ["C", 0.5, 0.8333, 0.3671], ["C", 0.5, 0.3333, 0.3671], ["C", 0.6667, 0.6667, 0.3671], ["C", 0.8333, 0.0, 0.3671], ["C", 0.6667, 0.1667, 0.3671], ["C", 0.8333, 0.5, 0.3671], ["C", 0.0, 0.8333, 0.3671], ["C", 0.0, 0.3333, 0.3671], ["H", 0.1667, 0.6667, 0.3436], ["H", 0.3333, 0.0, 0.3436], ["H", 0.1667, 0.1667, 0.3436], ["H", 0.3333, 0.5, 0.3436], ["H", 0.5, 0.8333, 0.3436], ["H", 0.5, 0.3333, 0.3436], ["H", 0.6667, 0.6667, 0.3436], ["H", 0.8333, 0.0, 0.3436], ["H", 0.6667, 0.1667, 0.3436], ["H", 0.8333, 0.5, 0.3436], ["H", 0.0, 0.8333, 0.3436], ["H", 0.0, 0.3333, 0.3436], ["Si", 0.0003, 0.4999, 0.0016], ["Si", 0.1682, 0.834, 0.0004], ["Si", 0.0029, 0.0029, 0.9995], ["Si", 0.1673, 0.3356, 0.9989], ["Si", 0.3369, 0.6677, 0.9996], ["Si", 0.336, 0.169, 0.9978], ["Si", 0.5005, 0.5053, 0.9994], ["Si", 0.6732, 0.8379, 0.999], ["Si", 0.4997, 0.0002, 0.9993], ["Si", 0.6644, 0.3294, 0.0], ["Si", 0.8355, 0.6665, 0.0003], ["Si", 0.8355, 0.1686, 0.9995], ["C", 0.1694, 0.6674, 0.0138], ["C", 0.334, 0.0013, 0.0134], ["C", 0.1699, 0.1694, 0.0127], ["C", 0.3338, 0.5015, 0.0135], ["C", 0.5038, 0.8348, 0.0129], ["C", 0.5006, 0.3367, 0.0131], ["C", 0.6696, 0.67, 0.0133], ["C", 0.8355, 0.0021, 0.0135], ["C", 0.6665, 0.1648, 0.0136], ["C", 0.8323, 0.4985, 0.014], ["C", 0.0016, 0.8341, 0.0136], ["C", 0.0009, 0.3341, 0.0143], ["Si", 0.1675, 0.6668, 0.0554], ["Si", 0.3334, 0.0006, 0.055], ["Si", 0.1676, 0.1673, 0.0546], ["Si", 0.3332, 0.5, 0.0551], ["Si", 0.501, 0.8338, 0.0549], ["Si", 0.4997, 0.3339, 0.0548], ["Si", 0.6672, 0.6674, 0.0551], ["Si", 0.8334, 0.0002, 0.0551], ["Si", 0.6665, 0.1661, 0.0551], ["Si", 0.8327, 0.4994, 0.0555], ["Si", 0.0004, 0.8337, 0.0552], ["Si", 0.0001, 0.3332, 0.0554], ["C", 0.1667, 0.5, 0.0691], ["C", 0.3333, 0.8333, 0.0691], ["C", 0.1667, 1.0, 0.0691], ["C", 0.3333, 0.3333, 0.0691], ["C", 0.5, 0.6667, 0.0691], ["C", 0.5, 0.1667, 0.0691], ["C", 0.6667, 0.5, 0.0691], ["C", 0.8333, 0.8333, 0.0691], ["C", 0.6667, 1.0, 0.0691], ["C", 0.8333, 0.3333, 0.0691], ["C", 0.0, 0.6667, 0.0691], ["C", 0.0, 0.1667, 0.0691], ["Si", 0.1667, 0.5, 0.1107], ["Si", 0.3333, 0.8333, 0.1107], ["Si", 0.1667, 1.0, 0.1107], ["Si", 0.3333, 0.3333, 0.1107], ["Si", 0.5, 0.6667, 0.1107], ["Si", 0.5, 0.1667, 0.1107], ["Si", 0.6667, 0.5, 0.1107], ["Si", 0.8333, 0.8333, 0.1107], ["Si", 0.6667, 1.0, 0.1107], ["Si", 0.8333, 0.3333, 0.1107], ["Si", 0.0, 0.6667, 0.1107], ["Si", 0.0, 0.1667, 0.1107], ["C", 0.1667, 0.6667, 0.1245], ["C", 0.3333, 0.0, 0.1245], ["C", 0.1667, 0.1667, 0.1245], ["C", 0.3333, 0.5, 0.1245], ["C", 0.5, 0.8333, 0.1245], ["C", 0.5, 0.3333, 0.1245], ["C", 0.6667, 0.6667, 0.1245], ["C", 0.8333, 0.0, 0.1245], ["C", 0.6667, 0.1667, 0.1245], ["C", 0.8333, 0.5, 0.1245], ["C", 0.0, 0.8333, 0.1245], ["C", 0.0, 0.3333, 0.1245], ["Si", 0.1667, 0.6667, 0.166], ["Si", 0.3333, 0.0, 0.166], ["Si", 0.1667, 0.1667, 0.166], ["Si", 0.3333, 0.5, 0.166], ["Si", 0.5, 0.8333, 0.166], ["Si", 0.5, 0.3333, 0.166], ["Si", 0.6667, 0.6667, 0.166], ["Si", 0.8333, 0.0, 0.166], ["Si", 0.6667, 0.1667, 0.166], ["Si", 0.8333, 0.5, 0.166], ["Si", 0.0, 0.8333, 0.166], ["Si", 0.0, 0.3333, 0.166], ["C", 1.0, 0.5, 0.1797], ["C", 0.1667, 0.8333, 0.1797], ["C", 0.0, 0.0, 0.1797], ["C", 0.1667, 0.3333, 0.1797], ["C", 0.3333, 0.6667, 0.1797], ["C", 0.3333, 0.1667, 0.1797], ["C", 0.5, 0.5, 0.1797], ["C", 0.6667, 0.8333, 0.1797], ["C", 0.5, 1.0, 0.1797], ["C", 0.6667, 0.3333, 0.1797], ["C", 0.8333, 0.6667, 0.1797], ["C", 0.8333, 0.1667, 0.1797], ["Si", 1.0, 0.5, 0.2214], ["Si", 0.1667, 0.8333, 0.2214], ["Si", 0.0, 0.0, 0.2214], ["Si", 0.1667, 0.3333, 0.2214], ["Si", 0.3333, 0.6667, 0.2214], ["Si", 0.3333, 0.1667, 0.2214], ["Si", 0.5, 0.5, 0.2214], ["Si", 0.6667, 0.8333, 0.2214], ["Si", 0.5, 1.0, 0.2214], ["Si", 0.6667, 0.3333, 0.2214], ["Si", 0.8333, 0.6667, 0.2214], ["Si", 0.8333, 0.1667, 0.2214], ["C", 0.1667, 0.6667, 0.2352], ["C", 0.3333, 0.0, 0.2352], ["C", 0.1667, 0.1667, 0.2352], ["C", 0.3333, 0.5, 0.2352], ["C", 0.5, 0.8333, 0.2352], ["C", 0.5, 0.3333, 0.2352], ["C", 0.6667, 0.6667, 0.2352], ["C", 0.8333, 0.0, 0.2352], ["C", 0.6667, 0.1667, 0.2352], ["C", 0.8333, 0.5, 0.2352], ["C", 0.0, 0.8333, 0.2352], ["C", 0.0, 0.3333, 0.2352], ["H", 0.1667, 0.6667, 0.2587], ["H", 0.3333, 0.0, 0.2587], ["H", 0.1667, 0.1667, 0.2587], ["H", 0.3333, 0.5, 0.2587], ["H", 0.5, 0.8333, 0.2587], ["H", 0.5, 0.3333, 0.2587], ["H", 0.6667, 0.6667, 0.2587], ["H", 0.8333, 0.0, 0.2587], ["H", 0.6667, 0.1667, 0.2587], ["H", 0.8333, 0.5, 0.2587], ["H", 0.0, 0.8333, 0.2587], ["H", 0.0, 0.3333, 0.2587], ["Y", 0.9489, 0.338, 0.8225], ["O", 0.7413, 0.4831, 0.7482], ["O", 0.7628, 0.232, 0.7412], ["Ga", 0.7302, 0.8494, 0.7141], ["Ga", 0.7038, 0.3409, 0.721], ["Ga", 0.9177, 0.8309, 0.8127], ["Y", 0.6428, 0.4723, 0.9346], ["O", 0.9898, 0.7028, 0.6931], ["O", 0.2597, 0.6418, 0.6999], ["O", 0.2125, 0.1, 0.7129], ["Y", 0.1608, 0.9107, 0.8901], ["O", 0.9797, 0.3673, 0.9083], ["O", 0.3668, 0.9857, 0.9148], ["O", 0.3135, 0.8713, 0.8607], ["Y", 0.4532, 0.3276, 0.6684], ["O", 0.1636, 0.8161, 0.964], ["O", 0.8337, 0.1168, 0.7943], ["Y", 0.6879, 0.9473, 0.83], ["O", 0.7241, 0.718, 0.7396], ["O", 0.8562, 0.5608, 0.9115], ["Ga", 0.8656, 0.1741, 0.7168], ["Ga", 0.3048, 0.5645, 0.842], ["O", 0.9963, 0.0132, 0.6372], ["Ga", 0.6627, 0.0687, 0.7653], ["O", 0.6321, 0.0731, 0.8695], ["O", 0.5062, 0.2589, 0.7148], ["Ga", 0.5204, 0.6937, 0.9384], ["Ga", 0.5929, 0.6156, 0.8191], ["O", 0.8468, 0.1758, 0.9638], ["O", 0.1504, 0.1077, 0.8759], ["Ga", 0.465, 0.9288, 0.8865], ["O", 0.885, 0.9192, 0.6886], ["O", 0.5703, 0.7261, 0.6919], ["Ga", 0.1621, 0.7488, 0.8357], ["O", 0.3232, 0.3947, 0.6933], ["Ga", 0.8796, 0.0547, 0.6626], ["O", 0.0065, 0.7036, 0.864], ["O", 0.5052, 0.528, 0.9636], ["O", 0.6554, 0.5284, 0.846], ["O", 0.6708, 0.5288, 0.6857], ["O", 0.8595, 0.8816, 0.8503], ["Y", 0.9311, 0.7356, 0.7493], ["Ga", 0.0008, 0.3367, 0.9466], ["O", 0.1604, 0.8341, 0.6387], ["O", 0.5078, 0.4861, 0.7879], ["O", 0.3334, 0.4298, 0.8598], ["O", 0.0285, 0.2159, 0.7433], ["Ga", 0.3092, 0.3797, 0.7891], ["O", 0.5498, 0.9826, 0.7978], ["O", 0.16, 0.3465, 0.9634], ["O", 0.9716, 0.4545, 0.7797], ["O", 0.3001, 0.4153, 0.7494], ["O", 0.8398, 0.6567, 0.9641], ["Ga", 0.2662, 0.2482, 0.8505], ["Ga", 0.373, 0.9111, 0.7791], ["O", 0.3076, 0.9312, 0.6942], ["Ga", 0.2511, 0.0708, 0.8066], ["O", 0.7277, 0.7928, 0.8029], ["O", 0.3475, 0.1706, 0.9623], ["O", 0.9888, 0.5023, 0.6412], ["Ga", 0.365, 0.066, 0.7278], ["Ga", 0.6588, 0.6697, 0.6607], ["Y", 0.1155, 0.9531, 0.6706], ["O", 0.1888, 0.2064, 0.8081], ["O", 0.5548, 0.277, 0.9068], ["Ga", 0.9542, 0.0342, 0.8777], ["O", 0.182, 0.3329, 0.6356], ["Ga", 0.9927, 0.6527, 0.9435], ["O", 0.5262, 0.0186, 0.6398], ["Ga", 0.8598, 0.9479, 0.9377], ["Ga", 0.1707, 0.7441, 0.7068], ["O", 0.6242, 0.6492, 0.9119], ["Ga", 0.4814, 0.15, 0.9398], ["Y", 0.1648, 0.4576, 0.6685], ["O", 0.5105, 0.5142, 0.6378], ["O", 0.9938, 0.9382, 0.7755], ["Y", 0.4543, 0.8365, 0.6738], ["O", 0.2178, 0.4716, 0.8052], ["O", 0.7115, 0.0591, 0.6859], ["O", 0.8459, 0.0604, 0.9078], ["O", 0.8902, 0.6577, 0.7949], ["O", 0.4862, 0.995, 0.9631], ["O", 0.6832, 0.8417, 0.9614], ["O", 0.7666, 0.9941, 0.7412], ["Ga", 0.9981, 0.5389, 0.8861], ["O", 0.7226, 0.314, 0.8115], ["O", 0.4941, 0.7074, 0.836], ["Y", 0.6104, 0.3015, 0.8548], ["O", 0.4537, 0.7941, 0.9137], ["O", 0.4763, 0.9748, 0.7424], ["O", 0.333, 0.6654, 0.6398], ["O", 0.3236, 0.0544, 0.7713], ["O", 0.387, 0.1798, 0.8364], ["O", 0.1315, 0.5605, 0.8505], ["Y", 0.5414, 0.5116, 0.7343], ["Ga", 0.6996, 0.1909, 0.6586], ["O", 0.139, 0.6997, 0.915], ["O", 0.8449, 0.3723, 0.8643], ["O", 0.6516, 0.3135, 0.9643], ["O", 0.3136, 0.1491, 0.6395], ["O", 0.005, 0.2288, 0.6872], ["O", 0.8223, 0.6623, 0.6393], ["O", 0.1175, 0.8995, 0.8236], ["O", 0.8362, 0.1685, 0.6361], ["O", 0.3521, 0.6799, 0.9631], ["O", 0.6522, 0.3198, 0.6389], ["Ga", 0.8022, 0.4628, 0.7865], ["O", 0.0019, 0.0023, 0.9642], ["Ga", 0.1923, 0.2612, 0.7205], ["Ga", 0.3199, 0.8143, 0.94], ["Ga", 0.8306, 0.209, 0.8861], ["O", 0.9113, 0.1575, 0.8537], ["O", 0.804, 0.3609, 0.6864], ["Y", 0.7917, 0.6882, 0.8798], ["Y", 0.1812, 0.5694, 0.7651], ["Ga", 0.8588, 0.5467, 0.6677], ["O", 0.944, 0.8834, 0.9079], ["Ga", 0.9328, 0.0642, 0.7693], ["O", 0.9972, 0.499, 0.9649], ["O", 0.1443, 0.7427, 0.7462], ["O", 0.6771, 0.8347, 0.6389], ["O", 0.2519, 0.7456, 0.7992]]}, "structure_after_r2scan": {"lattice_angstrom": [[9.228, 5.328, 0.0], [-9.228, 5.328, 0.0], [0.0, 0.0, 45.5]], "sites_fractional": [["Si", 0.9976, 0.501, 0.6043], ["Si", 0.1663, 0.8322, 0.6035], ["Si", 0.9996, 0.0029, 0.6014], ["Si", 0.17, 0.3327, 0.6009], ["Si", 0.3319, 0.6657, 0.6033], ["Si", 0.3266, 0.1601, 0.6034], ["Si", 0.4996, 0.503, 0.6015], ["Si", 0.6685, 0.8348, 0.6023], ["Si", 0.5032, 0.0031, 0.6033], ["Si", 0.6629, 0.3317, 0.6022], ["Si", 0.8326, 0.6673, 0.6024], ["Si", 0.8366, 0.1692, 0.6001], ["C", 0.165, 0.6652, 0.5895], ["C", 0.3345, 0.9989, 0.5894], ["C", 0.1662, 0.1648, 0.5875], ["C", 0.3346, 0.5026, 0.5879], ["C", 0.5001, 0.8342, 0.5898], ["C", 0.4959, 0.3316, 0.5896], ["C", 0.6676, 0.6683, 0.5884], ["C", 0.8328, 0.0008, 0.5879], ["C", 0.6677, 0.1684, 0.5883], ["C", 0.8313, 0.4996, 0.5895], ["C", 0.9994, 0.8339, 0.5891], ["C", 0.0022, 0.3369, 0.5887], ["Si", 0.1662, 0.666, 0.5476], ["Si", 0.3335, 0.9996, 0.5475], ["Si", 0.1669, 0.166, 0.5466], ["Si", 0.3336, 0.5008, 0.5468], ["Si", 0.4996, 0.8333, 0.5475], ["Si", 0.4987, 0.3326, 0.5473], ["Si", 0.6669, 0.6672, 0.5469], ["Si", 0.8331, 0.9998, 0.5466], ["Si", 0.6664, 0.1668, 0.5468], ["Si", 0.8333, 0.4999, 0.5473], ["Si", 1.0, 0.8334, 0.5473], ["Si", 0.0007, 0.3348, 0.547], ["C", 0.1667, 0.5, 0.5332], ["C", 0.3333, 0.8333, 0.5332], ["C", 0.1667, 1.0, 0.5332], ["C", 0.3333, 0.3333, 0.5332], ["C", 0.5, 0.6667, 0.5332], ["C", 0.5, 0.1667, 0.5332], ["C", 0.6667, 0.5, 0.5332], ["C", 0.8333, 0.8333, 0.5332], ["C", 0.6667, 1.0, 0.5332], ["C", 0.8333, 0.3333, 0.5332], ["C", 0.0, 0.6667, 0.5332], ["C", 0.0, 0.1667, 0.5332], ["Si", 0.1667, 0.5, 0.4916], ["Si", 0.3333, 0.8333, 0.4916], ["Si", 0.1667, 1.0, 0.4916], ["Si", 0.3333, 0.3333, 0.4916], ["Si", 0.5, 0.6667, 0.4916], ["Si", 0.5, 0.1667, 0.4916], ["Si", 0.6667, 0.5, 0.4916], ["Si", 0.8333, 0.8333, 0.4916], ["Si", 0.6667, 1.0, 0.4916], ["Si", 0.8333, 0.3333, 0.4916], ["Si", 0.0, 0.6667, 0.4916], ["Si", 0.0, 0.1667, 0.4916], ["C", 0.1667, 0.6667, 0.4778], ["C", 0.3333, 0.0, 0.4778], ["C", 0.1667, 0.1667, 0.4778], ["C", 0.3333, 0.5, 0.4778], ["C", 0.5, 0.8333, 0.4778], ["C", 0.5, 0.3333, 0.4778], ["C", 0.6667, 0.6667, 0.4778], ["C", 0.8333, 0.0, 0.4778], ["C", 0.6667, 0.1667, 0.4778], ["C", 0.8333, 0.5, 0.4778], ["C", 0.0, 0.8333, 0.4778], ["C", 0.0, 0.3333, 0.4778], ["Si", 0.1667, 0.6667, 0.4363], ["Si", 0.3333, 0.0, 0.4363], ["Si", 0.1667, 0.1667, 0.4363], ["Si", 0.3333, 0.5, 0.4363], ["Si", 0.5, 0.8333, 0.4363], ["Si", 0.5, 0.3333, 0.4363], ["Si", 0.6667, 0.6667, 0.4363], ["Si", 0.8333, 0.0, 0.4363], ["Si", 0.6667, 0.1667, 0.4363], ["Si", 0.8333, 0.5, 0.4363], ["Si", 0.0, 0.8333, 0.4363], ["Si", 0.0, 0.3333, 0.4363], ["C", 1.0, 0.5, 0.4226], ["C", 0.1667, 0.8333, 0.4226], ["C", 0.0, 0.0, 0.4226], ["C", 0.1667, 0.3333, 0.4226], ["C", 0.3333, 0.6667, 0.4226], ["C", 0.3333, 0.1667, 0.4226], ["C", 0.5, 0.5, 0.4226], ["C", 0.6667, 0.8333, 0.4226], ["C", 0.5, 1.0, 0.4226], ["C", 0.6667, 0.3333, 0.4226], ["C", 0.8333, 0.6667, 0.4226], ["C", 0.8333, 0.1667, 0.4226], ["Si", 1.0, 0.5, 0.3809], ["Si", 0.1667, 0.8333, 0.3809], ["Si", 0.0, 0.0, 0.3809], ["Si", 0.1667, 0.3333, 0.3809], ["Si", 0.3333, 0.6667, 0.3809], ["Si", 0.3333, 0.1667, 0.3809], ["Si", 0.5, 0.5, 0.3809], ["Si", 0.6667, 0.8333, 0.3809], ["Si", 0.5, 1.0, 0.3809], ["Si", 0.6667, 0.3333, 0.3809], ["Si", 0.8333, 0.6667, 0.3809], ["Si", 0.8333, 0.1667, 0.3809], ["C", 0.1667, 0.6667, 0.3671], ["C", 0.3333, 0.0, 0.3671], ["C", 0.1667, 0.1667, 0.3671], ["C", 0.3333, 0.5, 0.3671], ["C", 0.5, 0.8333, 0.3671], ["C", 0.5, 0.3333, 0.3671], ["C", 0.6667, 0.6667, 0.3671], ["C", 0.8333, 0.0, 0.3671], ["C", 0.6667, 0.1667, 0.3671], ["C", 0.8333, 0.5, 0.3671], ["C", 0.0, 0.8333, 0.3671], ["C", 0.0, 0.3333, 0.3671], ["H", 0.1667, 0.6667, 0.3436], ["H", 0.3333, 0.0, 0.3436], ["H", 0.1667, 0.1667, 0.3436], ["H", 0.3333, 0.5, 0.3436], ["H", 0.5, 0.8333, 0.3436], ["H", 0.5, 0.3333, 0.3436], ["H", 0.6667, 0.6667, 0.3436], ["H", 0.8333, 0.0, 0.3436], ["H", 0.6667, 0.1667, 0.3436], ["H", 0.8333, 0.5, 0.3436], ["H", 0.0, 0.8333, 0.3436], ["H", 0.0, 0.3333, 0.3436], ["Si", 0.9988, 0.498, 0.0018], ["Si", 0.1661, 0.8319, 0.0005], ["Si", 0.001, 0.0007, 0.9996], ["Si", 0.1659, 0.3338, 0.9991], ["Si", 0.3349, 0.6656, 0.0002], ["Si", 0.3344, 0.1673, 0.9982], ["Si", 0.4985, 0.5029, 0.9999], ["Si", 0.6709, 0.8355, 0.9995], ["Si", 0.4979, 0.998, 0.9995], ["Si", 0.6632, 0.3275, 0.0003], ["Si", 0.8335, 0.6645, 0.0005], ["Si", 0.8337, 0.1664, 0.9998], ["C", 0.1677, 0.6657, 0.0139], ["C", 0.3324, 0.9994, 0.0134], ["C", 0.1682, 0.1675, 0.0126], ["C", 0.3322, 0.4994, 0.0137], ["C", 0.5021, 0.8331, 0.013], ["C", 0.4995, 0.3349, 0.0133], ["C", 0.668, 0.668, 0.0134], ["C", 0.8341, 0.0002, 0.0136], ["C", 0.6652, 0.163, 0.0136], ["C", 0.8312, 0.4969, 0.0141], ["C", 1.0, 0.8325, 0.0135], ["C", 0.9995, 0.3325, 0.0143], ["Si", 0.1672, 0.6664, 0.0554], ["Si", 0.3329, 0.0001, 0.055], ["Si", 0.1673, 0.167, 0.0546], ["Si", 0.3328, 0.4995, 0.0552], ["Si", 0.5008, 0.8336, 0.055], ["Si", 0.4995, 0.3336, 0.0549], ["Si", 0.6671, 0.6671, 0.0551], ["Si", 0.8332, 0.9999, 0.0551], ["Si", 0.6663, 0.1657, 0.0551], ["Si", 0.8324, 0.4991, 0.0555], ["Si", 0.0001, 0.8334, 0.0552], ["Si", 0.9999, 0.3329, 0.0554], ["C", 0.1667, 0.5, 0.0691], ["C", 0.3333, 0.8333, 0.0691], ["C", 0.1667, 1.0, 0.0691], ["C", 0.3333, 0.3333, 0.0691], ["C", 0.5, 0.6667, 0.0691], ["C", 0.5, 0.1667, 0.0691], ["C", 0.6667, 0.5, 0.0691], ["C", 0.8333, 0.8333, 0.0691], ["C", 0.6667, 1.0, 0.0691], ["C", 0.8333, 0.3333, 0.0691], ["C", 0.0, 0.6667, 0.0691], ["C", 0.0, 0.1667, 0.0691], ["Si", 0.1667, 0.5, 0.1107], ["Si", 0.3333, 0.8333, 0.1107], ["Si", 0.1667, 1.0, 0.1107], ["Si", 0.3333, 0.3333, 0.1107], ["Si", 0.5, 0.6667, 0.1107], ["Si", 0.5, 0.1667, 0.1107], ["Si", 0.6667, 0.5, 0.1107], ["Si", 0.8333, 0.8333, 0.1107], ["Si", 0.6667, 1.0, 0.1107], ["Si", 0.8333, 0.3333, 0.1107], ["Si", 0.0, 0.6667, 0.1107], ["Si", 0.0, 0.1667, 0.1107], ["C", 0.1667, 0.6667, 0.1245], ["C", 0.3333, 0.0, 0.1245], ["C", 0.1667, 0.1667, 0.1245], ["C", 0.3333, 0.5, 0.1245], ["C", 0.5, 0.8333, 0.1245], ["C", 0.5, 0.3333, 0.1245], ["C", 0.6667, 0.6667, 0.1245], ["C", 0.8333, 0.0, 0.1245], ["C", 0.6667, 0.1667, 0.1245], ["C", 0.8333, 0.5, 0.1245], ["C", 0.0, 0.8333, 0.1245], ["C", 0.0, 0.3333, 0.1245], ["Si", 0.1667, 0.6667, 0.166], ["Si", 0.3333, 0.0, 0.166], ["Si", 0.1667, 0.1667, 0.166], ["Si", 0.3333, 0.5, 0.166], ["Si", 0.5, 0.8333, 0.166], ["Si", 0.5, 0.3333, 0.166], ["Si", 0.6667, 0.6667, 0.166], ["Si", 0.8333, 0.0, 0.166], ["Si", 0.6667, 0.1667, 0.166], ["Si", 0.8333, 0.5, 0.166], ["Si", 0.0, 0.8333, 0.166], ["Si", 0.0, 0.3333, 0.166], ["C", 1.0, 0.5, 0.1797], ["C", 0.1667, 0.8333, 0.1797], ["C", 0.0, 0.0, 0.1797], ["C", 0.1667, 0.3333, 0.1797], ["C", 0.3333, 0.6667, 0.1797], ["C", 0.3333, 0.1667, 0.1797], ["C", 0.5, 0.5, 0.1797], ["C", 0.6667, 0.8333, 0.1797], ["C", 0.5, 1.0, 0.1797], ["C", 0.6667, 0.3333, 0.1797], ["C", 0.8333, 0.6667, 0.1797], ["C", 0.8333, 0.1667, 0.1797], ["Si", 1.0, 0.5, 0.2214], ["Si", 0.1667, 0.8333, 0.2214], ["Si", 0.0, 0.0, 0.2214], ["Si", 0.1667, 0.3333, 0.2214], ["Si", 0.3333, 0.6667, 0.2214], ["Si", 0.3333, 0.1667, 0.2214], ["Si", 0.5, 0.5, 0.2214], ["Si", 0.6667, 0.8333, 0.2214], ["Si", 0.5, 1.0, 0.2214], ["Si", 0.6667, 0.3333, 0.2214], ["Si", 0.8333, 0.6667, 0.2214], ["Si", 0.8333, 0.1667, 0.2214], ["C", 0.1667, 0.6667, 0.2352], ["C", 0.3333, 0.0, 0.2352], ["C", 0.1667, 0.1667, 0.2352], ["C", 0.3333, 0.5, 0.2352], ["C", 0.5, 0.8333, 0.2352], ["C", 0.5, 0.3333, 0.2352], ["C", 0.6667, 0.6667, 0.2352], ["C", 0.8333, 0.0, 0.2352], ["C", 0.6667, 0.1667, 0.2352], ["C", 0.8333, 0.5, 0.2352], ["C", 0.0, 0.8333, 0.2352], ["C", 0.0, 0.3333, 0.2352], ["H", 0.1667, 0.6667, 0.2587], ["H", 0.3333, 0.0, 0.2587], ["H", 0.1667, 0.1667, 0.2587], ["H", 0.3333, 0.5, 0.2587], ["H", 0.5, 0.8333, 0.2587], ["H", 0.5, 0.3333, 0.2587], ["H", 0.6667, 0.6667, 0.2587], ["H", 0.8333, 0.0, 0.2587], ["H", 0.6667, 0.1667, 0.2587], ["H", 0.8333, 0.5, 0.2587], ["H", 0.0, 0.8333, 0.2587], ["H", 0.0, 0.3333, 0.2587], ["Y", 0.9394, 0.3265, 0.8229], ["O", 0.7316, 0.4711, 0.7485], ["O", 0.7536, 0.2211, 0.7411], ["Ga", 0.7226, 0.839, 0.7141], ["Ga", 0.6968, 0.3316, 0.7209], ["Ga", 0.9083, 0.8185, 0.8127], ["Y", 0.6348, 0.4651, 0.9352], ["O", 0.9833, 0.6953, 0.6933], ["O", 0.254, 0.6344, 0.7005], ["O", 0.2034, 0.0924, 0.7127], ["Y", 0.1531, 0.9, 0.8906], ["O", 0.974, 0.3583, 0.9085], ["O", 0.3598, 0.9785, 0.915], ["O", 0.3066, 0.8633, 0.8608], ["Y", 0.4502, 0.3263, 0.6677], ["O", 0.1593, 0.8115, 0.964], ["O", 0.8241, 0.1049, 0.7946], ["Y", 0.6783, 0.9348, 0.83], ["O", 0.7098, 0.7043, 0.7393], ["O", 0.849, 0.552, 0.9119], ["Ga", 0.8597, 0.1649, 0.7171], ["Ga", 0.2956, 0.5535, 0.8422], ["O", 0.9959, 0.0117, 0.6376], ["Ga", 0.6547, 0.0573, 0.7652], ["O", 0.6254, 0.0633, 0.8699], ["O", 0.4994, 0.2529, 0.7147], ["Ga", 0.5152, 0.6878, 0.9392], ["Ga", 0.583, 0.6023, 0.8193], ["O", 0.8442, 0.1724, 0.9639], ["O", 0.1419, 0.0953, 0.8758], ["Ga", 0.4575, 0.9209, 0.8869], ["O", 0.8792, 0.9123, 0.6889], ["O", 0.5652, 0.7252, 0.6906], ["Ga", 0.1548, 0.7397, 0.8359], ["O", 0.3201, 0.3896, 0.6935], ["Ga", 0.8752, 0.0483, 0.6627], ["O", 0.9994, 0.6941, 0.8643], ["O", 0.501, 0.5233, 0.9639], ["O", 0.6458, 0.5165, 0.8465], ["O", 0.6673, 0.5261, 0.6855], ["O", 0.851, 0.8701, 0.8503], ["Y", 0.9187, 0.7236, 0.7491], ["Ga", 0.9984, 0.3327, 0.9471], ["O", 0.1611, 0.831, 0.6388], ["O", 0.4956, 0.474, 0.788], ["O", 0.32, 0.4164, 0.8599], ["O", 0.0199, 0.207, 0.744], ["Ga", 0.2967, 0.3673, 0.7888], ["O", 0.5407, 0.968, 0.7974], ["O", 0.1585, 0.3443, 0.9635], ["O", 0.9619, 0.4426, 0.7801], ["O", 0.2893, 0.4036, 0.7491], ["O", 0.8352, 0.6526, 0.9642], ["Ga", 0.2552, 0.2357, 0.8503], ["Ga", 0.3639, 0.9007, 0.7787], ["O", 0.3002, 0.9233, 0.6948], ["Ga", 0.2415, 0.0602, 0.8065], ["O", 0.7177, 0.7798, 0.8033], ["O", 0.3459, 0.1691, 0.9625], ["O", 0.9866, 0.4988, 0.6412], ["Ga", 0.3568, 0.0596, 0.7276], ["Ga", 0.6579, 0.6688, 0.6603], ["Y", 0.1112, 0.9459, 0.6703], ["O", 0.1772, 0.1942, 0.8079], ["O", 0.5508, 0.2693, 0.907], ["Ga", 0.946, 0.0222, 0.8779], ["O", 0.1823, 0.3315, 0.6358], ["Ga", 0.987, 0.6466, 0.9439], ["O", 0.5261, 0.0174, 0.6399], ["Ga", 0.8542, 0.9409, 0.9382], ["Ga", 0.1637, 0.7356, 0.7072], ["O", 0.6185, 0.644, 0.9123], ["Ga", 0.4767, 0.1437, 0.9403], ["Y", 0.1625, 0.4554, 0.668], ["O", 0.5093, 0.5137, 0.6378], ["O", 0.9826, 0.9255, 0.7753], ["Y", 0.4477, 0.8322, 0.673], ["O", 0.2077, 0.4606, 0.8053], ["O", 0.7118, 0.0577, 0.6857], ["O", 0.8384, 0.0503, 0.9078], ["O", 0.8809, 0.646, 0.7948], ["O", 0.4828, 0.9907, 0.9632], ["O", 0.6785, 0.8375, 0.9617], ["O", 0.7593, 0.9838, 0.7412], ["Ga", 0.9903, 0.5293, 0.8867], ["O", 0.7138, 0.3024, 0.812], ["O", 0.4851, 0.6951, 0.8363], ["Y", 0.6017, 0.2903, 0.8553], ["O", 0.448, 0.7874, 0.914], ["O", 0.4682, 0.9668, 0.7424], ["O", 0.3302, 0.662, 0.6397], ["O", 0.3143, 0.0444, 0.7712], ["O", 0.3784, 0.1708, 0.8361], ["O", 0.1237, 0.5511, 0.8508], ["Y", 0.529, 0.4953, 0.7344], ["Ga", 0.6994, 0.1892, 0.6584], ["O", 0.1323, 0.6907, 0.9152], ["O", 0.8372, 0.3621, 0.8647], ["O", 0.6494, 0.3103, 0.9644], ["O", 0.3131, 0.1471, 0.6396], ["O", 0.0073, 0.2231, 0.6886], ["O", 0.8211, 0.6606, 0.6394], ["O", 0.1086, 0.8888, 0.8235], ["O", 0.8383, 0.1688, 0.6367], ["O", 0.3483, 0.6756, 0.9635], ["O", 0.6531, 0.3193, 0.639], ["Ga", 0.7927, 0.4506, 0.7867], ["O", 0.998, 0.9986, 0.9641], ["Ga", 0.178, 0.252, 0.7189], ["Ga", 0.315, 0.8083, 0.9406], ["Ga", 0.8245, 0.1993, 0.8866], ["O", 0.9042, 0.147, 0.8539], ["O", 0.801, 0.3571, 0.6868], ["Y", 0.7833, 0.6777, 0.8802], ["Y", 0.1704, 0.5579, 0.7654], ["Ga", 0.8536, 0.5413, 0.6673], ["O", 0.9365, 0.8737, 0.9082], ["Ga", 0.9253, 0.0545, 0.7697], ["O", 0.9944, 0.4949, 0.965], ["O", 0.1332, 0.7309, 0.7464], ["O", 0.6794, 0.8356, 0.6389], ["O", 0.2441, 0.7356, 0.7993]]}, "definitions": "The barrier for holes is the channel's valence edge less the insulator's, and that for electrons is the insulator's conduction edge less the channel's. By our own rule, the glass's valence edge passes over one filled level for every 20 anions, which in oxides usually puts it 0.2 to 0.7 eV under the highest, and with nitrogen can put it further. Its conduction edge passes over up to as many empty levels that are spread over fewer than ten atoms.", "run_times": ["r²SCAN and HSE06 on the channel's crystal (8 atoms): 8 s on 16 vCPUs (Intel Xeon).", "melt, quench and vibrations of the glass with PET-MAD, 6 runs (115 atoms): 2,493 to 2,581 s each on 4 vCPUs (AMD EPYC).", "r²SCAN relaxation of the glass in the DFT code, 6 runs (115 atoms): 159 to 598 s each on 16 vCPUs (AMD EPYC, Intel Xeon).", "levels of the glass in the DFT code, once with HSE06 and twice with dielectric-dependent PBE0, 6 runs (115 atoms): 374 to 650 s each on 16 vCPUs (AMD EPYC).", "melt and quench of the insulator on the channel with PET-MAD, 10 runs (290 atoms): 979 to 1,820 s each on 16 vCPUs (AMD EPYC, Intel Xeon).", "r²SCAN relaxation of the stack in the DFT code, 10 runs (386 atoms): 219 to 975 s each on 16 vCPUs (Intel Xeon)."]}